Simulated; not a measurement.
{"formula": "Ga3O3(PO4)", "space_group": "R3m", "property": "point defect", "of": {"defect": "interstitial Ga"}, "method": {"name": "r²SCAN supercell at one k-point, searched from several starting structures in PBEsol, relaxed in VASP, given its energies by single points in our DFT code, corrected for its size, and set against HSE06's band edges", "program": "VASP 6.6.1 for the supercells' structures, with our DFT code for their energies, our DFT code for the band edges and the permittivity, and pydefect 0.10.1 for the correction", "known_error": "This sort of defect wasn't checked systematically, but donors' levels deeper than 0.1 eV were 0.4 eV from measured ones on average, and anion vacancies' 0.6 eV; formation energies were 0.5 eV off for Schottky and Frenkel pairs, nearly all in halides, and a like calculation of neutral oxygen vacancies was 0.8 eV off. All those tests but the oxygen vacancies' had VASP's energies for the supercells, and not our DFT code's. The cells weren't relaxed again in our DFT code, which would usually change the energies only slightly."}, "notes": ["Charges from +3 to +1 were calculated, in a supercell of 88 atoms whose images lie 10.2 Å apart. There, at one mean-value k-point, away from Γ, VASP relaxed eight defect structures with PBEsol, and then, with r²SCAN, the best at each charge that the defect held. A relaxation stops, often at its first step in the second functional, once it is predicted to gain under 4 meV more in the first or 8 meV in the second, and that gain is counted. One that runs out of steps may have up to 50 meV left. The size correction (after Kumagai and Oba) uses a static permittivity of 7.6 to 9.4 by axis.", "The remaining notes are on the crystal's structure and ground state.", "The gap in r²SCAN is typically 20 to 30% too narrow, by our tests."], "caution": "Some of these results are doubtful; see the notes after them.", "values": {"host_band_gap_eV": 5.43, "stable_charges": [3, 1], "further_charges_may_be_stable": true, "transition_levels": [{"charges": "+3/+1", "above_valence_band_eV": 3.83, "below_conduction_band_eV": 1.6}], "formation_energy_with_fermi_level_at_valence_band_top_eV": {"+3": -6.74, "+2": -2.36, "+1": 0.93}, "formation_energy_with_fermi_level_in_mid_gap_eV": 1.41, "growth_for_these_energies": {"favours_the_defect": "most", "chemical_potentials_from_elements_at_0_K_eV": {"Ga": -0.4}, "in_equilibrium_with": ["solid Ga₂O₃ from the Materials Project", "solid GaP from the Materials Project"]}, "opposite_growth": {"chemical_potentials_from_elements_at_0_K_eV": {"Ga": -3.58}, "in_equilibrium_with": ["O₂ gas at 1000 K and 1 bar", "solid GaPO₄ from the Materials Project"], "adds_to_formation_energy_eV": 3.18}}, "structure": {"cell": {"a": 7.904, "c": 6.739}, "sites": [["Ga", "9b", 0.1299, 0.8701, 0], ["P", "3a", 0, 0, 0.5894], ["O", "3a", 0, 0, 0.8238], ["O", "9b", 0.207, 0.793, 0.772], ["O", "9b", 0.2265, 0.7735, 0.1965]], "relaxed_in": "r²SCAN", "starting_structure": "a measured one from the Crystallography Open Database"}, "ground_state": {"method": "r²SCAN", "program": "our DFT code", "energy_above_hull_meV_per_atom": 0, "magnetic_order": "none"}, "notes_on_the_results": {"notes": ["Aligned by the mean electrostatic potential, HSE06's valence-band top lies 0.85 eV below r²SCAN's, and its conduction-band bottom 0.39 eV above r²SCAN's, whose gap is 4.20 eV with the supercell's settings. Unless it is said below, a deep level stays put while those edges move, so its depth changes by that edge's shift.", "The formation energies and levels are from single points in our DFT code with r²SCAN, at the same k-point, on the structures that VASP relaxed: the perfect cell's and the defect's at charges of +3, +2 and +1. The elements' energies are our DFT code's too, as the chemical potentials are. The structures, the spins, the orbitals that decide which states count and the band masses are VASP's. So are r²SCAN's own gap and band edges above.", "The level (+3/+1) takes more than one electron at once (negative U), and there the charge +2 lies 0.54 eV higher.", "At a charge of +3, it has 5 O at 1.89 to 2.17 Å, and 2 Ga atoms have moved 0.8 to 0.9 Å away from it. At a charge of +1, it has 6 O at 2.20 to 2.47 Å, and one O atom has moved 0.8 Å away from it.", "From its element at 0 K, whatever else that would form, it costs 0.40 eV less.", "No run was made at a negative charge, since the search stops where PBEsol shows no level of the defect's own for more electrons, so such a state isn't ruled out. No search was made for a distortion that traps its electron on the host's atoms, and one so light is taken to stay free.", "No charge more negative than +1 was calculated. The defect may rearrange again to take more carriers, so which of those are stable isn't known.", "These numbers aren't settled, and are only for information. With the Fermi level at the valence-band top, the formation energy came out at 6.30 eV at a charge of 0. Counted from the valence-band top, the runs put the level (+1/0) at 5.37 eV.", "O₂ is taken as no richer than at 1000 K and 1 bar, and all else is at 0 K. With the Fermi level less than 2.25 eV above the valence-band top its energy is below zero, so it would form until it had pushed the Fermi level back.", "The size correction reaches 2.3 eV, so the energy at a charge of +3 is less sure. Only its likeliest places were calculated, so a lower one may have been missed. Only the nearest neighbours are listed, so longer bonds may be left out. HSE06 often makes so wide a gap too narrow, by a few tenths of an eV or, in the widest, by over 2 eV, so levels may lie further from one edge or both than is given, and one just inside the true gap may be missed. The edges' error also passes into the formation energies of charged states, and of those with a shallow or localised carrier."]}, "run_times": {"this_property": ["Our DFT code, r²SCAN single point, 5 runs: from 9 s (11 atoms, 100 k-points) to 47 s (89 atoms, 1 k-point, spin-polarised, charged cell) on 4 vCPUs, summing to 2.2 min.", "Our DFT code, HSE06 single point with band energies (11 atoms, 54 k-points, bands at 3 k-points): 27 s on 16 vCPUs (AMD EPYC).", "Our DFT code, r²SCAN single point with band energies (11 atoms, 160 k-points, bands at 4 k-points): 14 s on 4 vCPUs (AMD EPYC).", "Our DFT code, r²SCAN DFPT Γ-point phonons, permittivity and Born charges with their ground state (11 atoms, 100 k-points, further k-points of its own for the field's response): 19 s on 16 vCPUs (AMD EPYC).", "pydefect, finite-size charge corrections, 12 runs: 2 to 3 s each on 4 vCPUs (AMD EPYC), summing to 31 s.", "Its runs, timed or not, include those on the perfect crystal, and any on an element, but not those behind its hull of competing phases."]}}